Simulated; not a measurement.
{"formula": "Ca4In5Ga2", "space_group": "P2/m", "property": "plasma frequency and Fermi velocity", "method": {"name": "r²SCAN", "program": "The DFT code and BoltzTraP2 26.3.1", "known_error": "In our tests on 28 metals, its plasma frequencies missed the measured ones by 13% in the median and were mostly too high, most of all in the magnets Fe and FeSn, at 1.7 and 2.6 times the measured."}, "notes": ["BoltzTraP2 interpolated the bands from 4118 irreducible k-points. The sums over the Fermi surface are at 300 K, without spin–orbit coupling. The plasma frequency is Drude's, unscreened. All electrons are taken to have one mean free path λ, which isn't calculated. Correlations that make electrons heavier are left out."], "values": {"plasma_frequency_eV": 4.85, "rms_fermi_velocity_1e5_m_per_s": 6.85, "resistivity_times_mean_free_path_1e-16_ohm_m2": 15.7, "lowest_plasma_frequency_eV": 3.47, "highest_plasma_frequency_eV": 6.48, "resistivity_times_mean_free_path_along_best_axis_1e-16_ohm_m2": 9.76, "resistivity_times_mean_free_path_along_worst_axis_1e-16_ohm_m2": 25.3}, "structure": {"cell": {"a": 7.912, "b": 3.712, "c": 9.796, "beta": 94.91}, "sites": [["Ca", "2m", 0.2384, 0, 0.5608], ["Ca", "2m", 0.3268, 0, 0.1278], ["In", "1b", 0, 0.5, 0], ["In", "2n", 0.0599, 0.5, 0.303], ["In", "2n", 0.3261, 0.5, 0.8433], ["Ga", "2n", 0.4418, 0.5, 0.3728]], "relaxed_in": "r²SCAN", "starting_structure": "a calculated one from the Alexandria database"}, "ground_state": {"method": "r²SCAN", "program": "dft", "energy_above_hull_meV_per_atom": 128, "magnetic_order": "none"}, "notes_on_the_results": {"notes": ["The plasma frequency is 6.48 eV along b, 4.05 at 2° from the normal to the bc plane and 3.47 at 2° from c, with a root mean square of 4.85. On their own k-mesh, these sums have 0.50 states per eV and atom at the Fermi level.", "The resistivity times λ is 9.76 × 10⁻¹⁶ Ω m² along b, 20.2 at 2° from the normal to the bc plane and 25.3 at 2° from c, with a harmonic mean of 15.7."]}, "run_times": {"this_property": ["r²SCAN single point with band energies, 10 runs (11 atoms, 160 k-points): from 9 s (bands at 202 k-points) to 2.4 min (bands at 2,059 k-points) on 16 vCPUs, summing to 8.0 min.", "BoltzTraP2, band interpolation and Boltzmann transport, 4 runs (11 atoms, 8 bands): from 5 s (80 irreducible k-points) to 17 s (1,473 irreducible k-points) on 4 vCPUs (AMD EPYC), summing to 40 s.", "BoltzTraP2, band interpolation and Boltzmann transport (11 atoms, 8 bands, 4,118 irreducible k-points): 49 s on 32 vCPUs (AMD EPYC).", "Together these used 2.6 vCPU-hours."]}}